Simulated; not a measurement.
{"formula": "LuMg2MnH8", "space_group": "P-3m1", "property": "spin–orbit splittings at the band edges", "method": {"name": "r²SCAN with spin–orbit coupling", "program": "dft", "known_error": "In our tests on 11 semiconductors with no atom heavier than tellurium, r²SCAN's split-off energies were typically 5% under the measured ones (in Carrier and Wei, arXiv:cond-mat/0403409), while its gaps are usually too narrow, and its spin splittings have had only one test against measurement (Sakano et al., arXiv:1205.3005)."}, "notes": ["The bands, and so the gap, were made self-consistent with spin–orbit coupling, with no atom moved.", "The crystal has an inversion, which with time reversal keeps every level twofold, so no band's spins are split.", "The remaining notes are on the crystal's structure and ground state.", "The gap in r²SCAN is typically 20 to 30% too narrow, by our tests."], "values": {"r²SCAN_gap_without_the_coupling_eV": 1.49, "r²SCAN_gap_with_the_coupling_eV": 1.41, "valence_top_at": "L", "conduction_bottom_at": "A", "valence_spin_splitting_meV": 0, "valence_spin_splitting_coefficient_α_eV_Å": 0, "conduction_spin_splitting_meV": 0, "conduction_spin_splitting_coefficient_α_eV_Å": 0}, "structure": {"cell": {"a": 4.459, "c": 5.712}, "sites": [["Lu", "1a", 0, 0, 0], ["Mg", "2d", "1/3", "2/3", 0.3755], ["Mn", "1b", 0, 0, 0.5], ["H", "2d", "1/3", "2/3", 0.0362], ["H", "6i", 0.1648, 0.8352, 0.6724]], "relaxed_in": "r²SCAN", "starting_structure": "a calculated one from the Alexandria database"}, "ground_state": {"method": "r²SCAN", "program": "dft", "energy_above_hull_meV_per_atom": 37, "magnetic_order": "none"}, "notes_on_the_results": {"notes": ["Without the coupling, neither edge is a threefold level that lies clear of the other bands, so no split-off energy is given."]}, "run_times": {"this_property": ["r²SCAN+SOC single point with band energies (12 atoms, 100 k-points, with a search for the band edges over many further k-points): 5 s on 16 vCPUs (Intel Xeon)."]}}